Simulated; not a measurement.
{"formula": "Ba2SrTaO6", "space_group": "C2/m", "property": "magnetic ordering temperature, exchange couplings and magnons", "method": {"name": "r²SCAN linear response, with a classical Monte Carlo", "program": "The DFT code and UppASD 6.0.2"}, "notes": ["These values belong to the calculated collinear order, which may well not be the real one, and another order would have others.", "The spins are turned slightly, with all the electrons free to relax, and the energy is mapped on E = −Σ J e·e over pairs of unit vectors, so a positive J favours parallel spins.", "The Curie–Weiss temperature is much rougher than an ordering temperature, and can have the wrong sign where couplings compete.", "A coupling's neighbours are the number of such pairs that an atom of its first site has, on average.", "An element's sites are numbered as they come in the structure.", "The values leave out spin–orbit coupling.", "The remaining notes are on the crystal's structure and ground state.", "r²SCAN can give a metal moments that are too large, or that the real one lacks, and can choose the wrong order."], "caution": "Some of these results are doubtful; see the notes after them.", "values": {"curie_temperature_K": 94, "mean_field_temperature_K": 148, "curie_weiss_temperature_K": 147, "model_keeps_the_order": true, "magnon_bandwidth_meV": 741, "spin_wave_stiffness_meV_Å2": 646, "exchange_stiffness_pJ_per_m": 1.6, "mean_spins_with_what_they_induce_μB": {"O1": 0.23, "O2": 0.13}, "chief_couplings": [{"pair": "O2–O2", "distance_Å": 2.8, "neighbours": 1, "J_meV": -0.04}, {"pair": "O2–O2", "distance_Å": 2.84, "neighbours": 1, "J_meV": -0.41}, {"pair": "O2–O2", "distance_Å": 3.31, "neighbours": 1, "J_meV": 1.8}, {"pair": "O2–O2", "distance_Å": 3.98, "neighbours": 1, "J_meV": 3.5}, {"pair": "O1–O2", "distance_Å": 2.81, "neighbours": 2, "J_meV": 8.7}, {"pair": "O1–O2", "distance_Å": 2.83, "neighbours": 2, "J_meV": 8.1}, {"pair": "O1–O2", "distance_Å": 3.41, "neighbours": 2, "J_meV": 0.6}, {"pair": "O1–O2", "distance_Å": 4.77, "neighbours": 2, "J_meV": 1.1}, {"pair": "O1–O1", "distance_Å": 3.99, "neighbours": 1, "J_meV": 6.1}, {"pair": "O1–O1", "distance_Å": 4.92, "neighbours": 1, "J_meV": 1.1}]}, "structure": {"cell": {"a": 10.536, "b": 6.101, "c": 6.205, "beta": 124.66}, "sites": [["Ba", "4i", 0.2458, 0, 0.7349], ["Sr", "2a", 0, 0, 0], ["Ta", "2d", 0, 0.5, 0.5], ["O", "4i", 0.2792, 0, 0.1965], ["O", "8j", 0.0478, 0.2709, 0.3276]], "relaxed_in": "r²SCAN", "starting_structure": "a calculated one from the Alexandria database"}, "ground_state": {"method": "r²SCAN", "program": "dft", "energy_above_hull_meV_per_atom": 79, "magnetic_order": "ferromagnetic", "kind_of_order_is_decided_in_this_method": false}, "notes_on_the_results": {"notes": ["No d or f shell in it has a moment of over 0.25 μB, so the model takes the atoms with the largest moments for its spins. Such moments needn't act as rigid spins, so its temperatures may be far off.", "An oxide or a halide without a gap is often a false metal, whose couplings can be far from the real crystal's.", "In this calculation it is a metal.", "All of one atom's couplings add up to: O1 +49.5, O2 +29.9 meV. The model fades them out between 12 and 24 Å, and each sum is of the faded ones, though the chief couplings are given whole.", "In the model this order is stable against every small turn, so no spiral, canting or other order lies lower.", "Moments this small change their size as they turn, which the model leaves out, so the temperatures may be wrong by a factor of two or more.", "The magnons are from linear spin-wave theory without anisotropy. Their stiffness is the geometric mean of three principal values that run from 530 to 750 meV Å². The higher magnons would be broadened by the electrons' spin flips. The model holds these small moments at a fixed size, so its magnons may be far off.", "The response is on a k-mesh of 512 points, with a smearing of 0.1 eV.", "A metal's distant couplings converge slowly. In our test on 142 metals of up to 16 atoms, by the force theorem, a k-mesh 1.5 times as fine, with the couplings faded out by 36 Å, changed the mean-field temperature by a median 1%. It changed those stiffnesses and magnon speeds that we would give as values by a median 3%, and one in ten by over 14%, and it reversed the order's stability against small turns in 9 of the metals.", "The remaining notes are on the crystal's structure and ground state.", "The magnetic order is undecided, since the lowest states are too close to rank with confidence.", "The crystal's carriers and moments are those of holes in its anions' p bands. A functional without exact exchange spreads such holes too far, and so can a hybrid on the same symmetric structure. A real crystal would probably trap them, on single anions or in bonds between two, and not be a magnetic metal."]}, "run_times": {"this_property": ["r²SCAN single point (10 atoms, 96 k-points, spin-polarised, light settings): 14 s on 4 vCPUs (AMD EPYC).", "r²SCAN single point with exchange couplings (10 atoms, 8×8×8 k-mesh, spin-polarised): 7.7 min on 8 vCPUs (Intel Xeon).", "UppASD, classical Heisenberg Monte Carlo temperature scan with the model's ground state and spin waves (6 spins and 6,365 couplings per cell, supercells of some thousands of spins): 6.8 min on 2 vCPUs (AMD EPYC).", "Together these used 76 vCPU-minutes."]}}